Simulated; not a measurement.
{"formula": "NaNO3", "space_group": "R-3c", "property": "dielectric response", "method": {"name": "r²SCAN perturbation theory, at 0 K", "program": "dft", "known_error": "In our tests against measurements, in r²SCAN, electronic permittivities of main-group and closed-shell compounds were typically 4% too high (65 crystals), and static ones under 20 were 4% off (85, mostly measured at room temperature)."}, "notes": ["The indices and the reflectance, at normal incidence, hold well below the gap and above the vibrations, and the polarisability is by Clausius and Mossotti's relation. A single permittivity is a mean over directions, and the single index and the reflectance follow from the mean electronic permittivity. The principal indices are listed lowest first, and the birefringence is their spread.", "Tensors have x along a and y in the plane of a and b, and a Born tensor is that of the atom at its site's listed position, with a row for each direction of the field.", "The listed frequencies are harmonic, at Γ and transverse, with each degenerate set given once. Stability away from Γ wasn't calculated.", "The remaining notes are on the crystal's structure and ground state.", "The gap in r²SCAN is typically 20 to 30% too narrow, by our tests."], "values": {"static_permittivity": 5.31, "electronic_permittivity": 2.21, "ionic_permittivity": 3.1, "refractive_index": 1.49, "principal_refractive_indices": [1.336, 1.555, 1.555], "birefringence": 0.219, "reflectance_below_the_gap": 0.038, "electronic_polarisability_Å3_per_formula_unit": 4.17, "static_permittivity_tensor": [[5.06, 0, 0], [0, 5.06, 0], [0, 0, 5.81]], "electronic_permittivity_tensor": [[2.42, 0, 0], [0, 2.42, 0], [0, 0, 1.79]], "born_charges_e": [{"site": "Na", "mean": 1.14, "tensor": [[1.19, 0.15, 0], [-0.15, 1.19, 0], [0, 0, 1.03]]}, {"site": "N", "mean": 1.93, "tensor": [[2.8, 0, 0], [0, 2.8, 0], [0, 0, 0.18]]}, {"site": "O", "mean": -1.02, "tensor": [[-1.94, 0, 0], [0, -0.72, -0.05], [0, -0.03, -0.4]]}], "infrared_active_frequencies_cm-1": [64, 98, 194, 235, 235, 734, 832, 1377], "permittivity_that_each_adds": [1.11, 0.57, 0.25, 0.23, 0.67, 0.0, 0.01, 0.26], "other_optical_frequencies_cm-1": [116, 135, 192, 205, 211, 733, 833, 1093, 1094, 1409], "highest_polar_longitudinal_frequency_cm-1": 1487}, "measured": ["The measured highest Raman-active phonon that isn't an LO mode is 1384 cm⁻¹, by Raman spectroscopy, on a film (Kim et al., RSC Advances, 2023).", "The measured refractive index is 1.336, for visible light polarised along c (quoted by Fleischer et al., U.S. Geological Survey Bulletin 1627, 1984).", "The measured refractive index is 1.587, for visible light polarised in the basal plane (quoted by Fleischer et al., U.S. Geological Survey Bulletin 1627, 1984).", "A measured frequency includes anharmonicity, which a harmonic one leaves out, and a mode that the measurement doesn't see can lie higher.", "An index that is measured with visible or near-infrared light lies above its long-wavelength limit, and the more so the nearer the light is to the gap.", "Measured on NaNO3 (R-3c): highest zone-centre phonon 1384 cm⁻¹ (powder, film, micro-Raman).", "Measured: refractive index 1.5 (nitratine, at 589 nm, mean refractive index).", "Measured: size of the birefringence 0.251 (nitratite, at 589 nm, uniaxial negative).", "Measured: size of the birefringence 0.251 (soda-niter, single crystal, at 589 nm).", "Measured: static permittivity 6.85 (powder, 292 K, radio-frequency dielectric measurement).", "Measured: static permittivity 6.85 (292 K, at 200 kHz).", "Measured: static permittivity 5.2 (293 K)."], "structure": {"cell": {"a": 5.075, "c": 16.39}, "sites": [["Na", "6b", 0, 0, 0], ["N", "6a", 0, 0, 0.25], ["O", "18e", 0.2466, 0, 0.25]], "relaxed_in": "r²SCAN", "starting_structure": "a measured one from the Crystallography Open Database"}, "ground_state": {"method": "r²SCAN", "program": "dft", "energy_above_hull_meV_per_atom": 0, "magnetic_order": "none"}, "notes_on_the_results": {"notes": ["Of the 3.10 that the ions add to the mean permittivity, 1.11 comes from the vibration at 64 cm⁻¹ (kinetic energy 77% O and 22% Na), 0.67 from that at 235 cm⁻¹ (59% Na and 36% O) and 0.57 from that at 98 cm⁻¹ (82% O and 18% Na). The polar vibrations' mean frequency, weighted by what each adds and taken over inverse squares, is 94 cm⁻¹.", "The lowest optical vibration's kinetic energy is 77% O and 22% Na, and the highest one's 72% N and 28% O.", "The structure's symmetry forbids piezoelectricity."]}, "run_times": {"this_property": ["r²SCAN DFPT Γ-point phonons, permittivity and Born charges with their ground state (10 atoms, 108 k-points, further k-points of its own for the field's response): 12 s on 16 vCPUs (AMD EPYC)."]}}